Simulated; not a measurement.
{"formula": "PrMgSi2", "space_group": "I4_1/amd", "property": "plasma frequency and Fermi velocity", "method": {"name": "r²SCAN", "program": "Our DFT code and BoltzTraP2 26.3.1", "known_error": "In our tests on 28 metals, its plasma frequencies missed the measured ones by 13% in the median and were mostly too high, most of all in the magnets Fe and FeSn, at 1.7 and 2.6 times the measured."}, "notes": ["BoltzTraP2 interpolated the bands from 1106 irreducible k-points. The sums over the Fermi surface are at 300 K, without spin–orbit coupling. The plasma frequency is Drude's, unscreened. All electrons are taken to have one mean free path λ, which isn't calculated. Correlations that make electrons heavier are left out.", "The remaining notes are on the crystal's structure and ground state.", "Pr is calculated as trivalent, with its 4f electrons held in the core, so their moment and levels are left out. Its PAW file is pslibrary's, regenerated with an added f projector that was set by agreement with VASP."], "values": {"plasma_frequency_eV": 3.12, "rms_fermi_velocity_1e5_m_per_s": 6.22, "resistivity_times_mean_free_path_1e-16_ohm_m2": 33.7, "lowest_plasma_frequency_eV": 2.02, "highest_plasma_frequency_eV": 3.54, "resistivity_times_mean_free_path_along_best_axis_1e-16_ohm_m2": 27.6, "resistivity_times_mean_free_path_along_worst_axis_1e-16_ohm_m2": 60.2}, "structure": {"origin_choice": 2, "cell": {"a": 4.289, "c": 36.731}, "sites": [["Pr", "8e", 0, 0.25, 0.2977], ["Mg", "8e", 0, 0.25, 0.1249], ["Si", "8e", 0, 0.25, 0.7641], ["Si", "8e", 0, 0.25, 0.8272]], "relaxed_in": "r²SCAN", "starting_structure": "a calculated one from the Materials Project"}, "ground_state": {"method": "r²SCAN", "program": "our DFT code", "energy_above_hull_meV_per_atom": 0, "magnetic_order_without_4f_moments": "none"}, "notes_on_the_results": {"notes": ["The plasma frequency is 3.54 eV in the ab plane and 2.02 along c, with a root mean square of 3.12. On their own k-mesh, these sums have 0.20 states per eV and atom at the Fermi level.", "The resistivity times λ is 27.6 × 10⁻¹⁶ Ω m² in the ab plane and 60.2 along c, with a harmonic mean of 33.7."]}, "run_times": {"this_property": ["Our DFT code, r²SCAN single point with band energies, 9 runs (16 atoms, 243 k-points): from 7 s (bands at 72 k-points) to 47 s (bands at 1,106 k-points) on 16 vCPUs (AMD EPYC), summing to 3.7 min.", "BoltzTraP2, band interpolation and Boltzmann transport, 5 runs (16 atoms): from 3 s (4 bands, 35 irreducible k-points) to 9 s (5 bands, 1,106 irreducible k-points) on 4 vCPUs (AMD EPYC), summing to 24 s.", "Together these used 61 vCPU-minutes."]}}